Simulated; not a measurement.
{"formula": "Zr3C2", "space_group": "Fddd", "property": "optical response and colour of a metal", "method": {"name": "r²SCAN", "program": "dft", "known_error": "In our tests on 21 metals, its reflectance near 633 nm missed the measured one by 4 percentage points in the median, but by 19 to 28 in copper, TiN and AuAl₂, and in an earlier test by 38 in VN."}, "notes": ["The spectrum is that of independent particles, without local fields or spin–orbit coupling. The free electrons' damping isn't calculated, but taken as 0.1 eV. The transitions between bands are smeared by 0.1 eV, and their lifetimes, which would smooth peaks and dips, are left out.", "A reflectance is a flat surface's at normal incidence, and the colour is that of its mirror reflection in daylight. They and ε are means over polarisations. The film is free-standing and has that mean ε, and the sunlight is AM1.5G. The sphere is far smaller than the wavelength, and a value for a range is a mean over photon energy.", "The lowest plasmon is taken as the first energy at which ε₁ rises through zero with an ε₂ under 2, or under 5 if that zero is sharp. The strongest peak of energy loss can lie far higher. Over 8 eV ε₁ often grazes zero, so the plasmon can be many eV wide, and another zero could have counted. Its energy hasn't been tested against measurement."], "values": {"unscreened_plasma_energy_of_free_electrons_eV": 2.68, "least_unscreened_plasma_energy_over_polarisations_eV": 2.27, "polarisation_of_plasmon_and_onset": "along b", "lowest_plasmon_eV": 16.6, "interband_onset_eV": null, "reflectance_percent": {"450 nm": 37, "550 nm": 42, "633 nm": 46, "650 nm": 46}, "permittivity_at_633_nm": {"ε1": 2.4, "ε2": 14}, "interband_ε2": {"0.5 eV": 52, "0.75 eV": 28, "1 eV": 26, "1.25 eV": 20, "1.5 eV": 18, "2 eV": 14, "3 eV": 10, "5 eV": 9.4}, "colour_CIELAB": {"L*": 71, "a*": 1, "b*": 6, "C*": 6}, "sunlight_absorbed_by_an_opaque_piece_percent": 51, "daylight_through_a_10_nm_film_percent": 35, "width_of_hyperbolic_range_eV": 0.0, "absorption_of_a_small_sphere_in_water_um2_per_um3": {"400 to 700 nm": 17, "700 to 1350 nm": 6.8}, "mean_interband_ε2_from_800_to_2500_nm": 26}, "structure": {"origin_choice": 2, "cell": {"a": 6.649, "b": 9.473, "c": 19.99}, "sites": [["Zr", "16e", 0.3645, 0.125, 0.125], ["Zr", "32h", 0.1182, 0.3653, 0.2051], ["C", "16g", 0.125, 0.125, 0.0424], ["C", "16g", 0.125, 0.125, 0.3747]], "relaxed_in": "r²SCAN", "starting_structure": "a calculated one from the Open Quantum Materials Database"}, "ground_state": {"method": "r²SCAN", "program": "dft", "energy_above_hull_meV_per_atom": 0, "magnetic_order": "none"}, "notes_on_the_results": {"notes": ["The free electrons' plasma energy is 2.68 eV (2.4 along a, 3.3 along b and 2.3 along c). The plasmon is given for light polarised along b, where the crystal conducts best. That polarisation's ε₁ first rises through zero at 0.69 eV, but with an ε₂ of 29 that is too damped to count as a plasmon. The lowest zero that is sharp, or has little loss, is the plasmon at 16.60 eV.", "For light polarised along b, the ε₂ of the transitions between bands is already over 1 at 0.3 eV, the lowest energy that is looked at, so no onset is given. A clear window, in which it stays under 1 just above the plasmon, is looked for only where the plasmon lies under 5 eV.", "At 633 nm, depending on the polarisation, it reflects 46% along a, 44% along b and 48% along c, a contrast of 4 points.", "The absorption of a small sphere of it in water has no strong, clear peak between 0.5 and 5 eV, but rises to 41 μm² per μm³ by 5 eV. The sphere's plasmon needs ε₁ near −3.5 and a small ε₂.", "From 0.69 eV to 1.49 eV, ε₁ is negative for one polarisation and positive for another, and that is the widest of several such stretches. But to count as hyperbolic it has to be larger in size than ε₂ in both, and no such range is 0.05 eV wide. Within that stretch it comes nearest at 0.90 eV, where ε is 7.2 + 23i along a, 6.2 + 32i along b and −7.4 + 23i along c."]}, "run_times": {"this_property": ["r²SCAN single point with independent-particle optics (20 atoms, 189 k-points, 155 empty bands): 27 min on 16 vCPUs (AMD EPYC)."]}}